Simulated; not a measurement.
{"step": "CH2CHCO* → CH2CCO* + H*", "face": "Rh(111)", "about": "Part of a network of reactions for the thermal atomic layer deposition of Rh on itself. The slab was cut from the crystal at rev-vdW-DF2's lattice (a = 3.811 Å), and is 6.6 Å thick, with its lowest 50% of atoms held. In rev-vdW-DF2's tests of this slab with Cl, CO and an adatom, a finer k-mesh than the energies' moved an energy of adsorption by up to 0.01 eV (0.6%), a wider cell (where the site was the same) by 0.04 eV (2.1%), and more held layers by 0.06 eV (3.0%), where the percentages are of those energies' mean size. The clean slab has no moment in rev-vdW-DF2, but r²SCAN+rVV10 has a magnetic state that is 3 meV an atom lower, which isn't used.", "method": "Plane-wave PAW DFT in our DFT code. rev-vdW-DF2 made the structures and vibrations, from starts that learned potentials proposed, and r²SCAN+rVV10, optB88-vdW and RPBE are single points on those structures. optB88-vdW is close kin to rev-vdW-DF2, so their agreement shows little, and RPBE has no dispersion, so it binds large fragments too weakly. A star marks what is adsorbed. Each fragment is alone in its cell on a clean face, where a film that grows is crowded and rough. Energies are electronic, with no zero-point energy unless they say so. The slab is Rh64, with its lowest 32 atoms held, in a cell of 1.01 nm² by 22.5 Å, with a dipole correction. Its k-mesh is 2×2 shifted for structures and 3×3 shifted for energies, which are extrapolated from a Gaussian smearing of 0.2 eV. Each energy had a search for lower electronic states. rev-vdW-DF2's also tested for a magnet, and the other methods have spin only where it found one. Wavenumbers are with the slab held still, so by the reduced mass the stretch of a bond to one of its atoms is too low, by up to about half where that atom is much the lighter. Reactants and products are each at their lowest found, and apart, from runs that aren't among those timed here. Atoms count as bonded within 1.22 times the sum of their covalent radii plus 0.1 Å, and hollows of different stacking aren't told apart.", "search": "The learned potential PET-MAD began 18 scans and 40 guesses with the bonds half made, and refined the lowest, which it also tried at 24 other places. Another learned potential climbed from 32 copies of the lowest tops. DFT tried 3 of the lowest paths, and a lower one may exist. Moves between sites and conformers are taken to be faster than the step. One calculator jumped between all these structures, which is the likely cause of any warning on its trajectory's energy.", "known_errors": ["Against 15 barriers of small molecules on Ru, Rh, Ir and NiAl, derived from measurements (three are those of functionals that match molecular beams, one of them RPBE), the mean absolute error was 0.41 eV (46% of the mean size) in rev-vdW-DF2, 0.50 (55%) in r²SCAN+rVV10, 0.35 (39%) in optB88-vdW and 0.16 (18%) in RPBE. On average rev-vdW-DF2 put the 7 from the gas 0.56 eV (77%) too low, the 5 splittings on the surface 0.29 eV (31%) too low and the 3 recombinations 0.28 eV (22%) too high. In rev-vdW-DF2, 29 differences between them of over 0.2 eV (0.87 on average) were 58% off, and 86% had the right sign. So rev-vdW-DF2 missed our pass mark (0.2 eV and 25%, with differences under 50% off and 85% right in sign). RPBE met it. Trends between faces are barely tested. No measured case had a halogen, a precursor or a large ligand, or was on Mo or a silicide.", "A random 162 steps were searched again on PET-MAD alone, about three times as hard and from another seed. In rev-vdW-DF2 its top was over 0.1 eV lower (about 14% of a typical barrier) in 24, and that much higher in 11. Only 10 of the lower ones were converged saddles that lead to the products, and those were at most 0.5 eV lower.", "As a test of the program alone, VASP made r²SCAN+rVV10 single points on the same structures for 1099 steps of smaller fragments without spin. Its barriers differed from our DFT code's by a mean 0.004 eV (0.6% of their mean size), and by at most 0.03."], "outcome": "The top is a saddle that was converged on DFT's forces, with a negative curvature along its mode. DFT relaxations from its two sides gave the structures before and after it. Those could stop at 0.05 eV/Å, so either may be a shelf and no true minimum.", "top_above_the_reactants_eV": {"rev-vdW-DF2": 0.84, "r²SCAN+rVV10": 0.89, "optB88-vdW": 0.89, "RPBE": 0.73, "range": "0.16 eV, 19% of their mean size (0.05 eV without RPBE)"}, "reaction_energy_eV": {"rev-vdW-DF2": 0.21, "r²SCAN+rVV10": 0.27, "optB88-vdW": 0.27, "RPBE": 0.1, "range": "0.17 eV, 80% of their mean size (0.06 eV without RPBE)", "signs": "agree"}, "rates": {"about": "By transition-state theory, at kT/h over the highest in free energy of the top and the two sides, with no tunnelling, diffusion or count of equivalent paths. Where two fragments meet, a constant is per site, and is to be multiplied by both coverages. The adsorbate's atoms vibrate harmonically on a rigid slab, with imaginary modes and those under 50 cm⁻¹ raised to that, which understates the entropy of what is loosely bound.", "°C": [200, 300, 400], "forward": {"rev-vdW-DF2_zero_point_change_to_the_top_eV": -0.15, "rev-vdW-DF2_prefactor_over_the_top_at_300_°C_per_s": "5.4e+13", "log10_rate_constant_per_s": {"rev-vdW-DF2": [6.4, 7.7, 8.7], "r²SCAN+rVV10": [5.8, 7.3, 8.3], "optB88-vdW": [5.7, 7.2, 8.3], "RPBE": [7.5, 8.7, 9.5], "range": [1.8, 1.5, 1.2], "range_without_RPBE": [0.7, 0.5, 0.4]}}, "backward": {"rev-vdW-DF2_zero_point_change_to_the_top_eV": 0.01, "rev-vdW-DF2_prefactor_over_the_top_at_300_°C_per_s": "1.1e+13", "log10_rate_constant_per_s": {"rev-vdW-DF2": [6.3, 7.5, 8.3], "r²SCAN+rVV10": [6.3, 7.5, 8.4], "optB88-vdW": [6.3, 7.5, 8.3], "RPBE": [6.2, 7.4, 8.3], "range": [0.1, 0.1, 0.1], "range_without_RPBE": [0.0, 0.0, 0.1]}}}, "in_rev-vdW-DF2": {"apart": {"CH2CHCO*": "C to 1 Rh (×2); C to 3 Rh; O to 1 Rh", "CH2CCO*": "C to 1 Rh (×2); C to 2 Rh", "H*": "H to 3 Rh"}, "along_the_path": {"before": {"eV_against_the_top_on_the_structures_mesh": -0.46, "parting_C4–H5_Å": 1.1, "bonded": "C to 1 Rh (×3)"}, "top": {"eV_against_the_top_on_the_structures_mesh": 0.0, "parting_C4–H5_Å": 1.56, "bonded": "C to 1 Rh (×2); C to 2 Rh; H to 1 Rh"}, "after": {"eV_against_the_top_on_the_structures_mesh": -0.62, "parting_C4–H5_Å": 2.96, "bonded": "C to 1 Rh (×2); C to 2 Rh; H to 3 Rh"}}, "at_the_top": {"bonds_to_the_slab_Å": {"C1–Rh(s)": [2.17], "C4–Rh(s)": [2.05, 2.17], "H5–Rh(s)": [1.63], "C6–Rh(s)": [1.98]}, "own_bonds_Å": {"C1–H2": 1.09, "C1–H3": 1.09, "C1–C4": 1.42, "C4–C6": 1.48, "C6–O7": 1.2}, "bader_charge_e": -0.25, "bader_charges_e": {"C1": -0.08, "H2": 0.07, "H3": 0.05, "C4": -0.18, "H5": 0.03, "C6": 0.89, "O7": -1.04}, "work_function_eV": {"clean": 5.43, "with_it": 5.41}, "d_band_centre_of_the_bonded_atoms_when_clean_eV": -1.77, "largest_move_of_a_slab_atom_Å": 0.17, "wavenumbers_cm-1": "806i 49 111 186 236 290 367 408 469 549 666 691 807 891 1032 1231 1409 1710 1837 2983 3074", "structure_Å": "C1 0.00 0.00 2.21; H2 0.01 -0.87 2.88; H3 -0.82 0.71 2.38; C4 1.24 0.47 1.69; H5 1.33 2.02 1.76; C6 2.54 -0.18 1.97; O7 3.13 -0.40 3.00; Rh(s) 0.17 -0.59 0.14; Rh(s) 1.54 1.80 0.16; Rh(s) 2.96 -0.61 0.08"}}, "run_times": ["a search for a fragment's poses with the learned potential PET-MAD (71 atoms): 310 s on 16 vCPUs (AMD EPYC).", "a search for a step's saddles with the learned potential PET-MAD (71 atoms): 407 s on 16 vCPUs (AMD EPYC).", "rev-vdW-DF2 search for a saddle and its ends in our DFT code, with the learned potential PET-MAD choosing the steps, 2 runs (71 atoms): 555 to 996 s each on 16 vCPUs (AMD EPYC, Intel Xeon).", "rev-vdW-DF2 relaxation of a slab in our DFT code (64 atoms): 27 s on 16 vCPUs (AMD EPYC).", "rev-vdW-DF2 single point on a slab in our DFT code, with a search for lower electronic states, 3 runs (64 to 71 atoms): 21 to 275 s each on 16 vCPUs (AMD EPYC).", "r²SCAN+rVV10 single point on a slab in our DFT code, with a search for lower electronic states, 2 runs (64 to 71 atoms): 103 to 180 s each on 16 vCPUs (AMD EPYC).", "optB88-vdW single point on a slab in our DFT code, with a search for lower electronic states, 2 runs (64 to 71 atoms): 43 to 51 s each on 16 vCPUs (AMD EPYC).", "RPBE single point on a slab in our DFT code, with a search for lower electronic states, 2 runs (64 to 71 atoms): 26 to 44 s each on 16 vCPUs (AMD EPYC).", "searches for saddles and their ends with a learned potential, and not DFT (71 atoms): 6 s on one shared H100.", "rev-vdW-DF2 force constants of an adsorbate by finite differences in our DFT code, 2 runs (71 atoms): 215 to 344 s each on 16 vCPUs (AMD EPYC)."]}